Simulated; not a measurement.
{"formula": "MgPdGa5", "space_group": "P4/mmm", "property": "orbital make-up of the electronic states", "method": {"name": "r²SCAN, with Löwdin's projections of the states", "program": "our DFT code", "known_error": "In our tests on 61 crystals, our DFT code and VASP agreed within 0.05 eV on a centre and 1 point on a share nine times in ten, but another choice of orbitals often changes a share by 10 to 60% of itself, and typically moves a centre by 0.1 eV, or by 0.3 for an early metal's d and 0.7 for a metal's p."}, "notes": ["Our DFT code projects the states on free atoms' orbitals, made orthogonal by Löwdin's method, and our own script averages over energy, so counts and shares are approximate.", "A shell's centre is the mean energy of the middle 80% of its filled states, over all its element's atoms, and its marks are the means around their 10% and 90% points. Its count includes its share of the bonds, so a formally empty shell has one too.", "Energies are from the Fermi level, and states are counted down to −12 eV, or −17 for Ga 4s and Ga 4p. A shell may have gaps between its marks, so its centre is a mean and needn't be a level. Weight in a distant band can pull a mark far out, and the centre too.", "Densities of states are of both spins, and are converged to about 5%, except beside narrow peaks and in dips. Those at the Fermi level are averaged over about 0.1 eV, so beside a steep edge they take in its tail.", "The rest of the states lies in shells that aren't named, such as most elements' outer s, or in no orbital, as between the atoms. Most metals' empty p shells aren't projected on, so their neighbours' counts and shares take in part of that weight."], "structure": {"cell": {"a": 4.425, "c": 6.274}, "sites": [["Mg", "1a", 0, 0, 0], ["Pd", "1b", 0, 0, 0.5], ["Ga", "1c", 0.5, 0.5, 0], ["Ga", "4i", 0, 0.5, 0.2826]], "relaxed_in": "r²SCAN", "starting_structure": "a calculated one from the Alexandria database"}, "values": {"filled_shells": {"Pd 4d": {"electrons_per_atom": 9.2, "centre_eV": -4.24, "lower_mark_eV": -5.9, "upper_mark_eV": -2.4}, "Ga 4s": {"electrons_per_atom": 1.2, "centre_eV": -6.25, "lower_mark_eV": -9.9, "upper_mark_eV": -1.3}, "Ga 4p": {"electrons_per_atom": 2.1, "centre_eV": -4.03, "lower_mark_eV": -8.6, "upper_mark_eV": -0.8}}, "states_at_the_fermi_level_per_eV_per_atom": 0.31, "mean_states_per_eV_per_atom_in_ranges_from_the_fermi_level": {"−1.5 to 0 eV": 0.31, "−0.3 to 0 eV": 0.28, "0 to 0.3 eV": 0.39, "0 to 1.5 eV": 0.34}, "shares_at_the_fermi_level_percent": {"Ga 4p": 56, "Ga 4s": 28, "Pd 4d": 9, "the rest": 8}, "states_at_the_fermi_level_per_eV_per_atom_of_its_element": {"Pd 4d": 0.19, "Ga 4s": 0.12, "Ga 4p": 0.24}}, "ground_state": {"method": "r²SCAN", "program": "our DFT code", "energy_above_hull_meV_per_atom": 69, "magnetic_order": "none"}, "notes_on_the_results": {"notes": ["Within 1.5 eV of the Fermi level the density of states, per eV and atom and averaged over about 0.1 eV, is highest (0.41) at +0.20 eV. Within 1.5 eV of the Fermi level it is lowest (0.27) at +0.55 eV."]}, "run_times": {"this_property": ["Our DFT code, r²SCAN single point with density of states (7 atoms, 384 k-points, 2,475-point k-mesh for the density of states): 34 s on 4 vCPUs (AMD EPYC)."]}}